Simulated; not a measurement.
{"formula": "K2LiCdCl5", "space_group": "Cmc2_1", "property": "orbital make-up of the electronic states", "method": {"name": "r²SCAN+rVV10, with Löwdin's projections of the states", "program": "our DFT code", "known_error": "In our tests on 61 crystals, our DFT code and VASP agreed within 0.05 eV on a centre and 1 point on a share nine times in ten, but another choice of orbitals often changes a share by 10 to 60% of itself, and typically moves a centre by 0.1 eV, or by 0.3 for an early metal's d and 0.7 for a metal's p."}, "notes": ["Our DFT code projects the states on free atoms' orbitals, made orthogonal by Löwdin's method, and our own script averages over energy, so counts and shares are approximate.", "A shell's centre is the mean energy of the middle 80% of its filled states, over all its element's atoms, and its marks are the means around their 10% and 90% points. Its count includes its share of the bonds, so a formally empty shell has one too.", "In our tests against measurement (in arXiv:1505.05245 and arXiv:2007.11150), r²SCAN put the d states of Zn and Cd 1.6 to 3.2 eV too high.", "Energies are from the valence-band top, and states are counted down to −17 eV. A shell may have gaps between its marks, so its centre is a mean and needn't be a level. Weight in a distant band can pull a mark far out, and the centre too.", "The shares of the highest filled and the lowest empty state are means over any states that are degenerate with them. Those within 0.3 eV can differ, since a flatter band nearby can outweigh that state.", "The remaining notes are on the crystal's structure and ground state.", "The gap of a halide in r²SCAN+rVV10 is typically 25 to 35% too narrow, by our tests."], "caution": "Some of these results are doubtful; see the notes after them.", "structure": {"cell": {"a": 4.037, "b": 17.561, "c": 12.661}, "sites": [["K", "4a", 0, 0.1057, 0], ["K", "4a", 0, 0.1289, 0.3716], ["Li", "4a", 0, 0.4439, 0.2404], ["Cd", "4a", 0, 0.2091, 0.6623], ["Cl", "4a", 0, 0.0606, 0.6446], ["Cl", "4a", 0, 0.2846, 0.0232], ["Cl", "4a", 0, 0.3088, 0.3036], ["Cl", "4a", 0, 0.353, 0.6812], ["Cl", "4a", 0, 0.5016, 0.4001]], "relaxed_in": "r²SCAN+rVV10", "starting_structure": "a calculated one from the Alexandria database"}, "values": {"filled_shells": {"K 3p": {"electrons_per_atom": 6.0, "centre_eV": -10.99, "lower_mark_eV": -11.1, "upper_mark_eV": -10.8}, "Cd 4d": {"electrons_per_atom": 10.0, "centre_eV": -6.48, "lower_mark_eV": -6.6, "upper_mark_eV": -6.1}, "Cl 3p": {"electrons_per_atom": 5.7, "centre_eV": -1.07, "lower_mark_eV": -2.5, "upper_mark_eV": -0.2}}, "shares_within_0.3_eV_of_the_valence_band_top_percent": {"Cl 3p": 97, "Cd 4d": 1, "the rest": 1}, "shares_within_0.3_eV_of_the_conduction_band_bottom_percent": {"Cl 3p": 17, "the rest": 83}, "shares_of_the_highest_filled_state_percent": {"Cl 3p": 99, "the rest": 1}, "shares_of_the_lowest_empty_state_percent": {"Cl 3p": 14, "the rest": 86}}, "ground_state": {"method": "r²SCAN+rVV10", "program": "our DFT code", "energy_above_hull_meV_per_atom": 12, "magnetic_order": "none"}, "notes_on_the_results": {"notes": ["The highest energy at which K 3p holds most of the states is −10.77 eV, and the next band begins 4.05 eV above that.", "The rest of the states lies in shells that aren't named, such as most elements' outer s, or in no orbital, as between the atoms. At the conduction-band bottom it is so large that the named shells are a poor description. Most metals' empty p shells aren't projected on, so their neighbours' counts and shares take in part of that weight."]}, "run_times": {"this_property": ["Our DFT code, r²SCAN+rVV10 single point with density of states (18 atoms, 147 k-points, 980-point k-mesh for the density of states): 3.2 min on 16 vCPUs (Intel Xeon)."]}}